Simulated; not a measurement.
{"formula": "FePdSbO6", "space_group": "P-31c", "property": "altermagnetism and spin splitting", "method": {"name": "r²SCAN+U (U = 2.5 eV on Fe)", "program": "dft", "known_error": "Its classing of a given order agreed with a second analysis for all 137 antiferromagnets in our tests, and r²SCAN overstated the largest splitting by 40% in the one metal that we set against photoemission (Yang et al., arXiv:2405.12575)."}, "notes": ["In the calculated order, spins are opposed in all of the Fe–Fe pairs at 4.36 Å and in none at 5.09 Å. The real crystal's pattern can be another.", "A mean splitting is over a k-mesh with points where symmetry allows no splitting, which in our tests made it typically 5% too low, and can hide most of a small one.", "The remaining notes are on the crystal's structure and ground state.", "In our tests on oxides, the gap in r²SCAN with a U missed measured ones by 0.5 eV on average, and was about as often too wide as too narrow.", "r²SCAN+U can choose the wrong magnetic order, or give one to a crystal that really has none."], "values": {"is_altermagnet": true, "largest_spin_moment_within_a_sphere_μB": 4.05, "wave_type": "g", "mean_splitting_in_the_top_1_eV_of_filled_states_eV": 0.022, "mean_splitting_in_the_bottom_1_eV_of_empty_states_eV": 0.028, "largest_splitting_in_those_filled_states_eV": 0.103, "is_clearly_below_other_sorts_of_order": true, "best_other_order_less_best_altermagnet_meV_per_magnetic_atom": 4.7}, "structure": {"cell": {"a": 5.09, "c": 8.726}, "sites": [["Fe", "2b", 0, 0, 0], ["Pd", "2c", "1/3", "2/3", 0.25], ["Sb", "2d", "2/3", "1/3", 0.25], ["O", "12i", 0.001, 0.3402, 0.6275]], "relaxed_in": "r²SCAN+U (U = 2.5 eV on Fe)", "starting_structure": "a calculated one from the Alexandria database"}, "ground_state": {"method": "r²SCAN+U", "program": "dft", "energy_above_hull_meV_per_atom": 60, "magnetic_order": "antiferromagnetic"}, "notes_on_the_results": {"notes": ["It is an altermagnet, of g-wave type. No translation or inversion takes one spin's atoms to the other's, but a twofold rotation does. So the two spins' bands are split, with a sign that changes across four surfaces through Γ. Of the orders that were searched, the best that isn't an altermagnet lies 4.7 meV per Fe higher. That compares the best order of each sort on the structure and k-points of the search's rougher runs, and so leaves out what each gains by relaxing. An order that alternates from cell to cell is no altermagnet. For each of the 3 distinct ways to double the cell, the one that is most like this order was also run, with no atom moved from this order's own relaxed structure. The lowest of those, which alternates across the (101) planes, lies 7.3 meV per Fe higher. The energy that is given for the best other order counts the lowest of the doubled cells too.", "The splittings leave out spin–orbit coupling, and are between each band and the same band of the other spin at its k-point. The largest splitting found in the top 1 eV of the filled states is 0.10 eV, between −1.08 and −0.98 eV from the valence top, at a point near k = (0.3, 0.16, 0.01). Bands are paired in order of energy, which understates a splitting where they cross. Here k is in the reciprocal axes of the conventional cell."]}, "run_times": {"this_property": ["r²SCAN+U single point, 4 runs (spin-polarised): from 10 s (18 atoms, 144 k-points) to 53 s (36 atoms, 72 k-points) on 16 vCPUs (AMD EPYC), summing to 2.1 min."]}}